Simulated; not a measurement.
{"formula": "Y2AsSe", "space_group": "P4/mmm", "property": "electric field gradients and quadrupole couplings", "method": {"name": "r²SCAN", "program": "dft", "known_error": "In our tests on 74 crystals, 83 quadrupole couplings of various elements lay typically 10% from the measured ones, and within 25% four times in five, though small ones can be far off."}, "notes": ["The gradients are for atoms at rest. Vzz is the tensor's principal value of largest size. A coupling is the size of eQVzz/h, for the isotope's tabulated quadrupole moment Q (Stone, IAEA, INDC(NDS)-0833, 2021). A site's number counts its element's sites in the structure's order."], "caution": "Some of these results are doubtful; see the notes after them.", "structure": {"cell": {"a": 4.094, "c": 5.781}, "sites": [["Y", "1a", 0, 0, 0], ["Y", "1d", 0.5, 0.5, 0.5], ["As", "1b", 0, 0, 0.5], ["Se", "1c", 0.5, 0.5, 0]], "relaxed_in": "r²SCAN", "starting_structure": "a calculated one, made by putting other elements into a structure from the Materials Project or the Crystallography Open Database and relaxing it with the learned potential PET-OMat"}, "values": {"sites": {"Y1": {"Vzz_1e21_V_per_m2": -5.29, "asymmetry": 0.0}, "Y2": {"Vzz_1e21_V_per_m2": 5.02, "asymmetry": 0.0}, "As": {"Vzz_1e21_V_per_m2": 0.88, "asymmetry": 0.0, "Vzz_axis": "along c (towards a neighbouring Y)", "isotope": "75As", "quadrupole_coupling_size_MHz": 6.61, "highest_NQR_line_MHz": 3.3}, "Se": {"Vzz_1e21_V_per_m2": -1.57, "asymmetry": 0.0}}}, "ground_state": {"method": "r²SCAN", "program": "dft", "energy_above_hull_meV_per_atom": 10, "magnetic_order": "none"}, "notes_on_the_results": {"notes": ["By Löwdin's projections, As's p orbital along the axis of Vzz holds 1.37 electrons, and the two across it 1.37 each on average. These counts move charge from anions to cations, so they compare only between sites with like neighbours, and to about 0.03 electron. In our tests an imbalance of under 0.2 electron followed the gradient poorly.", "At Y1, Y2 and Se, a coarser mesh of k-points may change the gradient by up to a quarter, or by 0.04 × 10²¹ V/m² where it is small.", "The remaining notes are on the crystal's structure and ground state.", "The crystal lies 10 meV per atom above another structure of this formula, one built by analogy with a form of Sm₂AsSe, in space group R-3m."]}, "run_times": {"this_property": ["r²SCAN single point with electric field gradients (4 atoms, 10,192 k-points): 12 s on 16 vCPUs (AMD EPYC).", "r²SCAN single point with electric field gradients (4 atoms, 3,920 k-points): 21 s on 4 vCPUs (AMD EPYC).", "r²SCAN single point (4 atoms, 2,048 k-points): 11 s on 4 vCPUs (AMD EPYC).", "Together these used 5.3 vCPU-minutes."]}}